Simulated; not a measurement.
{"what": "Modifying a surface, as before an etch: added HBr, on bare bixbyite Y₂O₃(111)", "coverage": "1 HBr molecule in the cell, which is 0.5 per nm², or 1 for each (1×1) cell of the unreconstructed face", "series": "The coverage changes, through 1, 3, 6, 9, 12 and 18 in the cell.", "method": "Plane-wave PAW DFT in our DFT code, with a smooth cutoff centred on 570 eV, a Γ-centred 2×2 mesh, a dipole correction, and Gaussian smearing of 0.02 eV, extrapolated to zero. Slabs and gases were relaxed in r²SCAN+rVV10. RPBE, rev-vdW-DF2 and HSE06 are single points on the r²SCAN+rVV10 structures and lattice, and of those only rev-vdW-DF2 has dispersion. The cell keeps the untreated lattice, so a modified layer can be strained. Energies have no zero-point, thermal or spin–orbit terms, and none is a barrier. Each slab's energy had a search for lower electronic states, spin-polarised ones included (a lighter one in HSE06). Each gas is the lowest of a few shapes, in each functional's own lowest spin, which needn't be the measured ground state.", "starting_surface": "Y₄₈O₇₂, over 194.0 Å². The slab was cut from the bulk crystal, with 3 trilayers, of which the lowest is held. Its back is bare and relaxed.", "search": "Basin hopping with short anneals, on the learned potentials PET-MAD-XS and PET-MAD-S (1.6), which have no spin, tried 5,905 structures, with the added atoms on the surface, in its bonds and beneath it. The lowest structures with other added elements were also tried here, first on a learned potential. The surface's own atoms could move, but none was added or lost. A structure didn't count if a molecule had come off (but for a hydride that hydrogen bonds hold), if two like added atoms had bonded, if one lay among the held atoms, or if it stood over 6 Å above the starting top. DFT calculated 14 of them and relaxed 8, with PET-MAD-S choosing the optimiser's steps. The lowest in this cell needn't be the real surface's form, nor one that it can reach.", "known_errors": "This surface's values haven't been checked against measurements. On elemental metals, r²SCAN+rVV10 overbound 14 measured adatoms by a mean 12% of their bonds (0.41 eV), and RPBE erred by 5%. Against nine measured enthalpies of reactions among main-group gases, the bare electronic energies were off by a mean 2% (0.16 eV) in r²SCAN+rVV10, 8% in RPBE, 5% in rev-vdW-DF2 and 2% in HSE06. Against four of tungsten's fluorides, which also lack spin–orbit coupling, r²SCAN+rVV10 overbound by a mean 7% (0.9 eV). Removal energies haven't been checked against measurements, and aren't etch rates. They can jump by several eV between coverages, with how well the hole heals. Of about 1,600 whose remaining atoms another calculation also reached, a fifth were over 10% lower with the rest in its lowest known form. RPBE's removal energies can be far below the others'. In one test each on Si, TiN and HfO₂, relaxing the slabs in RPBE at its own volume raised them by 1, 5 and 19% (up to 0.65 eV), which closed under a fifth of that difference. A second search, twice as hard and from another seed, ended over 0.05 eV a cell above or below the first in 3 of 78 plain overlayers, and in 33 of 76 rebuilt layers. Those 33 differed by a median 3% of the mean reaction energy (0.04 eV), and four by over 10%. On the same structures and one k-point, VASP differed from our DFT code by a mean 0.7% in both 173 reaction energies (0.01 eV) and 100 removal energies (0.03 eV).", "lowest_structure_in_r²SCAN+rVV10": "The added atoms lie on the surface, and break none of its back bonds. Still whole: 0 of the 1 HBr.", "reaction_energies_eV (negative is downhill)": [{"reaction": "HBr(g) → HBr(surface, split or whole)", "mean_from_the_starting_surface": {"r²SCAN+rVV10": -3.66, "RPBE": -2.78, "rev-vdW-DF2": -3.3, "HSE06": -3.36}, "methods_on_its_sign": "they agree"}], "the_modified_layer": {"about": "All in r²SCAN+rVV10, as means over each group. For the surface's own atoms, two numbers are the values before and after the modification. Bonds are judged by distance. A back bond joins two of the starting surface's atoms, other than H and terminal groups, and counts as broken once it's 25% longer or another atom has gone into it. ICOHP (more negative for a stronger covalent bond, and not a bond energy) and the bond order ICOBI come from our DFT code's own, still provisional projection, and compare only between bonds of the same elements. Bader's charges are left out where their basins are in doubt. Löwdin's depend on the projection, and show only trends. An H on an anion can lie near enough to Y to count as bonded to it, here and in the removals, which is only a contact.", "added_atoms": [{"atoms": "1 Br, bonded to 3 Y", "height_over_those_Å": 2.06, "Bader_charge_e": -0.8, "Löwdin_charge_e": -0.41, "Br–Y": {"length_Å": 3.083, "range_Å": [3.01, 3.15], "ICOHP_eV": -1.86, "ICOBI": 0.3}}, {"atoms": "1 H, bonded to 1 O", "height_over_those_Å": 0.95, "Bader_charge_e": 0.58, "Löwdin_charge_e": 0.41, "H–O": {"length_Å": 0.962, "ICOHP_eV": -9.34, "ICOBI": 0.81}}], "lowest_and_highest_added_atom_over_the_starting_top_Å": [1.09, 1.15], "mean_distance_to_the_nearest_like_added_atom_Å": {"Br": 14.97, "H": 14.97}, "the_surface's_atoms": [{"atoms": "1 O, bonded to 1 H of the added atoms", "rise_Å": 0.2, "Bader_charge_e": [-1.44, -1.36], "change_of_Löwdin_charge_e": -0.01, "back_bonds_an_atom": {"before": 3.0, "kept": 3.0}, "kept_back_bonds": {"to": "Y", "length_Å": [2.198, 2.4], "ICOHP_eV": [-4.43, -2.72], "ICOBI": [0.621, 0.327]}}, {"atoms": "3 Y, bonded to 1 Br of the added atoms", "rise_Å": 0.09, "Bader_charge_e": [2.18, 2.21], "change_of_Löwdin_charge_e": -0.02, "back_bonds_an_atom": {"before": 5.0, "kept": 5.0}, "kept_back_bonds": {"to": "O", "length_Å": [2.231, 2.263], "ICOHP_eV": [-4.04, -3.74], "ICOBI": [0.555, 0.503]}}], "broken_back_bonds_in_the_cell": 0}, "levels_eV": {"about": "The edges are the highest filled and lowest empty levels on the mesh, from the vacuum over the top face. The whole slab's are often states of its untreated back, so the upper half's take only levels with a third or more of their weight above about the starting slab's middle, and can jump by 1 eV or more as a level crosses that share. They are a thin slab's, which may be surface states, and aren't the bulk's ionisation energy or electron affinity.", "edges": {"r²SCAN+rVV10": {"before": {"whole_slab": [-5.7, -2.19], "upper_half": [-5.7, -2.19]}, "after": {"whole_slab": [-5.8, -2.27], "upper_half": [-5.92, -2.05]}}, "HSE06": {"before": {"whole_slab": [-6.37, -1.99], "upper_half": [-6.37, -1.99]}, "after": {"whole_slab": [-6.46, -2.06], "upper_half": [-6.59, -1.83]}}}, "rise_of_the_vacuum_level_over_the_held_atoms'_potential": {"r²SCAN+rVV10": 0.1, "RPBE": 0.11, "rev-vdW-DF2": 0.08, "HSE06": 0.11}}, "other_structures": {"others_that_r²SCAN+rVV10_relaxed_to_within_0.01_to_0.2_eV_a_cell": 2, "some_with_other_sites_or_bonds (which needn't be the next lowest)": [{"r²SCAN+rVV10_energy_above_this_one_eV_a_cell": 0.65, "added_atoms": "1 Br bonded to 3 Y; 1 H bonded to 1 O. Broken bonds of the surface's own: 2. New ones: 2."}]}, "structure": {"about": "Relaxed in r²SCAN+rVV10, in Cartesian Å, and without its 62 deepest atoms.", "cell": [[14.966, 0.0, 0.0], [-7.483, 12.961, 0.0], [0.0, 0.0, 28.0]], "added": ["H -5.58 12.05 11.19", "Br -3.76 8.79 11.12"], "others": ["O -5.69 11.96 10.24", "O 5.67 11.95 10.02", "O 0.00 2.06 10.01", "O 7.25 8.66 9.72", "O 11.37 2.33 9.71", "O 3.79 1.93 9.71", "O 4.01 8.61 9.58", "O 5.75 5.51 9.57", "O 7.30 2.23 9.57", "O 9.39 5.22 9.56", "O -2.05 5.20 9.56", "O -2.00 12.17 9.53", "Y 9.08 9.77 9.22", "Y 5.40 3.34 9.22", "Y 9.36 3.02 9.21", "Y 7.67 6.58 9.21", "Y 14.88 0.02 9.18", "Y 11.53 0.19 9.15", "Y 1.84 2.84 9.12", "Y 11.21 6.47 9.09", "Y 5.61 9.99 9.00", "Y 3.85 6.53 8.99", "Y 7.39 0.06 8.99", "Y -1.66 3.13 8.99", "Y -3.93 12.86 8.89", "Y -1.95 10.05 8.87", "Y 2.16 9.52 8.79", "Y -0.33 6.31 8.76", "O 0.28 10.72 8.71", "O 1.67 7.30 8.66", "O -1.91 7.84 8.53", "O 3.39 4.38 8.39", "O 9.46 0.74 8.39", "O 9.52 7.83 8.32", "O 3.61 11.13 8.24", "O -4.05 10.62 8.23", "O 0.34 4.24 8.23", "O 7.62 10.97 8.02", "O 1.68 1.00 7.96", "O 13.20 0.93 7.95", "O 5.75 3.23 7.05", "O 9.28 3.36 7.05", "O 7.39 6.34 7.04", "O 11.32 6.17 6.84", "O 3.97 6.74 6.82", "O 7.14 0.06 6.82", "O 5.47 9.47 6.71", "O -2.01 3.50 6.68", "O 4.05 0.00 6.66", "O -1.72 9.97 6.64", "O 1.96 9.44 6.61", "O -0.28 6.51 6.57", "Y 3.95 4.48 6.22", "Y 9.11 1.17 6.22", "Y 0.27 10.91 6.22", "Y -2.14 7.76 6.22", "Y 9.39 7.28 6.20", "Y 1.83 7.22 6.20"]}, "run_times": ["r²SCAN+rVV10 relaxation of the starting surface in our DFT code, with other functionals' single points (120 atoms): 1,367 s on 16 vCPUs (Intel Xeon).", "r²SCAN+rVV10 relaxations of a gas in our DFT code, with other functionals' single points (2 atoms): 320 s on 8 vCPUs (AMD EPYC).", "relaxations with the treatment undone, on the learned potential PET-MAD-S (1.6): 77 s on 16 vCPUs (AMD EPYC 9755).", "HSE06 single points in our DFT code, from r²SCAN+rVV10's states (120 atoms): 60 s on one H200.", "basin hopping on the learned potentials PET-MAD-XS and PET-MAD-S (1.6), 2 runs (122 atoms): 1,224 to 1,592 s each on 16 vCPUs (AMD EPYC).", "r²SCAN+rVV10 relaxations of a coverage's candidates in our DFT code, with other functionals' single points (122 atoms): 5,761 s on 16 vCPUs (Intel Xeon).", "relaxations with a learned potential, and not DFT (122 atoms): 2 s on one shared H100.", "a look for atoms to remove, on the learned potential PET-MAD-S (1.6): 3 s on 16 vCPUs (Intel Xeon).", "HSE06 single points in our DFT code, from r²SCAN+rVV10's states (122 atoms): 3,367 s on 32 vCPUs (AMD EPYC)."]}